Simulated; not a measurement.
{"formula": "K3Na(SeO4)2", "space_group": "P-3m1", "property": "relaxed structure and formation energy", "method": {"name": "r²SCAN", "program": "dft", "known_error": "On oxides and halides in our tests, it missed measured formation enthalpies by 0.07 eV per atom and volumes by 1% on average. Its competing phases and elements may have used any of our builds. Put on one zero, their energies agreed within 0.13 meV per atom in nine of ten, but about one magnetic run in fifty ended in another state."}, "notes": ["A learned potential took the relaxation's first steps, and DFT finished it. No distortion of lower symmetry was looked for, except any that an order of spins or orbitals brings, so the crystal may be unstable against one.", "The hull is built from a list of measured and predicted phases of these elements, in the same method. Most of those were relaxed by a learned potential and then loosely by DFT, which in a few left the potential's cell as it was.", "A label such as K1 counts that element's sites, in the structure's order.", "The formation energy is relative to bcc K, bcc Na, trigonal Se and O₂ molecules.", "The gap in r²SCAN is typically 20 to 30% too narrow, by our tests."], "caution": "Some of these results are doubtful; see the notes after them.", "values": {"formation_energy_eV_per_atom": -1.54, "energy_above_hull_meV_per_atom": 0, "cohesive_energy_eV_per_atom": 3.78, "band_gap_eV": 4.7, "gap_is_direct": true, "least_direct_gap_eV": 4.7, "density_g_per_cm3": 3.2, "volume_Å3_per_atom": 15.78, "magnetic_order": "none", "dimensions_of_bonding": 3, "is_polar": false, "nearest_neighbours_Å": {"Se–O": 1.63, "Na–O": 2.35, "K–O": 2.56}, "neighbours": {"K1": "12 O (6 at 2.91 and 6 at 3.37 Å)", "K2": "10 O (1 at 2.56, 6 at 2.94 and 3 at 3.11 Å)", "Na": "6 O at 2.35 Å [NaO₆ octahedron, angles 85 to 95°]", "Se": "4 O (1 at 1.63 and 3 at 1.65 Å) [SeO₄ tetrahedron]", "O1": "1 Se at 1.63 Å and 4 K (1 at 2.56 and 3 at 3.37 Å)", "O2": "1 Se at 1.65 Å, 1 Na at 2.35 Å and 4 K (1 at 2.91, 2 at 2.94 and 1 at 3.11 Å)"}, "shortest_distances_of_other_pairs_Å": {"K–Se": 3.3, "K–Na": 3.58}, "lowest_mixture_of_other_formulas": [{"formula": "K2SeO4", "space_group": "Pnma", "share_of_atoms": 0.75, "formation_energy_eV_per_atom": -1.55, "structure_is_from": "the Materials Project"}, {"formula": "Na2SeO4", "space_group": "Fddd", "share_of_atoms": 0.25, "formation_energy_eV_per_atom": -1.49, "structure_is_from": "the Materials Project"}], "energy_above_that_mixture_meV_per_atom": -6}, "measured": ["Measured at 291 K, in space group C2/c: a = 10.162 Å, b = 5.867 Å, c = 15.021 Å and β = 90.00° (Fábry et al., Acta Crystallographica B, 1993; COD 2101022). The relaxed volume is 1.4% smaller. The relaxed crystal is more symmetric than the measured one: its atoms are displaced by up to 0.19 Å. The measured crystal has twice as many atoms in its primitive cell.", "Measured: volume 16.29 Å³/atom (diffraction)."], "structure": {"cell": {"a": 5.84, "c": 7.478}, "sites": [["K", "1a", 0, 0, 0], ["K", "2d", "1/3", "2/3", 0.3373], ["Na", "1b", 0, 0, 0.5], ["Se", "2d", "1/3", "2/3", 0.778], ["O", "2d", "1/3", "2/3", 0.9956], ["O", "6i", 0.181, 0.819, 0.698]], "relaxed_in": "r²SCAN", "before_relaxation": {"source": "a calculated one from the Materials Project", "space_group": "P-3m1", "cell": {"a": 5.814, "c": 7.456}, "sites": [["K", "1a", 0, 0, 0], ["K", "2d", "1/3", "2/3", 0.3388], ["Na", "1b", 0, 0, 0.5], ["Se", "2d", "1/3", "2/3", 0.7786], ["O", "2d", "1/3", "2/3", 0.9979], ["O", "6i", 0.1797, 0.8203, 0.6976]]}}, "notes_on_the_results": {"notes": ["Through its 6 O, Na shares corners with 6 Se. Through its 4 O, Se shares corners with 3 Na. That count leaves out K.", "Another structure of this formula, a measured one (COD 2101022) in space group C2/c, lies 1 meV per atom below the crystal, which counts as a tie, and has nearly the same volume.", "The relaxed crystal is itself among the listed phases, one from the Materials Project, and the Materials Project or the COD lists a sample in its space group.", "No moments survive from a start with parallel spins.", "The band gap is direct, at Γ."]}, "run_times": {"relaxation_and_ground_state": ["r²SCAN single point, 2 runs (14 atoms): 7 s (48 k-points, spin-polarised) and 13 s (240 k-points) on 4 vCPUs (AMD EPYC).", "r²SCAN relaxation (14 atoms, 48 k-points, 5 steps): 8 s on 4 vCPUs (AMD EPYC).", "r²SCAN single point with band energies, 2 runs (14 atoms, 48 k-points): 9 s (bands at 19 k-points) and 11 s (bands at 38 k-points) on 4 vCPUs (AMD EPYC).", "Together these used 3.2 vCPU-minutes."]}}